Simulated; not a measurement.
{"formula": "Rb2Cr2O7", "space_group": "P-1", "property": "relaxed structure and formation energy", "method": {"name": "r²SCAN", "program": "dft", "known_error": "On oxides and halides in our tests, it missed measured formation enthalpies by 0.07 eV per atom and volumes by 1% on average. Its competing phases and elements may have used any of our builds. Put on one zero, their energies agreed within 0.13 meV per atom in nine of ten, but about one magnetic run in fifty ended in another state."}, "notes": ["DFT took every step of the relaxation. No distortion of lower symmetry was looked for, except any that an order of spins or orbitals brings, so the crystal may be unstable against one.", "The hull is built from a list of measured and predicted phases of these elements, in the same method. Most of those were relaxed by a learned potential and then loosely by DFT, which in a few left the potential's cell as it was.", "In our tests the cohesive energies of 22 transition metals missed by 0.4 eV per atom on average, and a compound carries its elements' errors in proportion.", "A label such as Rb1 counts that element's sites, in the structure's order.", "The formation energy is relative to bcc Rb, antiferromagnetic bcc Cr and O₂ molecules.", "In a chromate or an alkali metal's vanadate, the gap in r²SCAN can be too wide, as four were by 15 to 23% in our tests."], "caution": "Some of these results are doubtful; see the notes after them.", "structure": {"cell": {"a": 7.634, "b": 7.711, "c": 13.563, "alpha": 82.1, "beta": 87.63, "gamma": 87.13}, "sites": [["Rb", "2i", 0.0595, 0.197, 0.344], ["Rb", "2i", 0.2877, 0.6192, 0.1567], ["Rb", "2i", 0.2733, 0.2889, 0.6368], ["Rb", "2i", 0.386, 0.8789, 0.8614], ["Cr", "2i", 0.1503, 0.1308, 0.09], ["Cr", "2i", 0.2021, 0.7159, 0.415], ["Cr", "2i", 0.2103, 0.3903, 0.8941], ["Cr", "2i", 0.435, 0.7464, 0.6092], ["O", "2i", 0.0121, 0.9541, 0.845], ["O", "2i", 0.0386, 0.8451, 0.4396], ["O", "2i", 0.0731, 0.2689, 0.9842], ["O", "2i", 0.0883, 0.4893, 0.8083], ["O", "2i", 0.1283, 0.5483, 0.3746], ["O", "2i", 0.2554, 0.2467, 0.156], ["O", "2i", 0.2842, 0.9809, 0.0552], ["O", "2i", 0.3124, 0.6434, 0.5267], ["O", "2i", 0.314, 0.5269, 0.9467], ["O", "2i", 0.3323, 0.8159, 0.3326], ["O", "2i", 0.3173, 0.9034, 0.6494], ["O", "2i", 0.3493, 0.2564, 0.8476], ["O", "2i", 0.3886, 0.1822, 0.4465], ["O", "2i", 0.4802, 0.5984, 0.701]], "relaxed_in": "r²SCAN", "before_relaxation": {"source": "a calculated one from the Materials Project", "space_group": "P-1", "cell": {"a": 7.878, "b": 7.915, "c": 13.846, "alpha": 82.61, "beta": 89.08, "gamma": 86.59}, "sites": [["Rb", "2i", 0.059, 0.1936, 0.3419], ["Rb", "2i", 0.2809, 0.6211, 0.1569], ["Rb", "2i", 0.2837, 0.2916, 0.6312], ["Rb", "2i", 0.3887, 0.8786, 0.8649], ["Cr", "2i", 0.1498, 0.1372, 0.0852], ["Cr", "2i", 0.1978, 0.7142, 0.4175], ["Cr", "2i", 0.2151, 0.3906, 0.8902], ["Cr", "2i", 0.436, 0.7525, 0.6114], ["O", "2i", 0.0143, 0.9387, 0.8545], ["O", "2i", 0.0341, 0.8424, 0.4382], ["O", "2i", 0.0811, 0.2722, 0.9773], ["O", "2i", 0.0938, 0.4865, 0.8029], ["O", "2i", 0.1292, 0.5424, 0.3813], ["O", "2i", 0.2527, 0.2503, 0.1537], ["O", "2i", 0.2805, 0.9823, 0.0562], ["O", "2i", 0.3127, 0.6521, 0.5288], ["O", "2i", 0.3135, 0.5283, 0.9438], ["O", "2i", 0.3199, 0.8092, 0.3335], ["O", "2i", 0.3221, 0.9085, 0.653], ["O", "2i", 0.355, 0.2585, 0.8456], ["O", "2i", 0.3917, 0.178, 0.4425], ["O", "2i", 0.4852, 0.6054, 0.702]]}}, "values": {"formation_energy_eV_per_atom": -2.031, "energy_above_hull_meV_per_atom": 0, "cohesive_energy_eV_per_atom": 4.61, "band_gap_eV": 3.05, "gap_is_direct": false, "least_direct_gap_eV": 3.06, "density_g_per_cm3": 3.26, "volume_Å3_per_atom": 17.94, "magnetic_order": "none", "dimensions_of_bonding": 3, "is_polar": false, "nearest_neighbours_Å": {"Cr–O": 1.6, "Rb–O": 2.85}, "neighbours": {"Rb1": "10 O (8 at 2.85 to 3.15 and 2 at 3.53 Å) [1 more O at 3.92 Å]", "Rb2": "10 O at 2.90 to 3.50 Å [1 more O at 3.91 Å]", "Rb3": "9 O at 2.90 to 3.26 Å [1 more O at 3.80 Å]", "Rb4": "8 O at 2.87 to 3.31 Å [2 more O at 3.93 to 4.02 Å]", "Cr1, Cr2, Cr3 and Cr4": "4 O at 1.60 to 1.78 Å [CrO₄ tetrahedron, uneven bonds]", "O1 and O13": "1 Cr at 1.60 Å and 2 Rb at 2.90 to 3.04 Å", "O2, O4, O5, O7, O11, O12 and O14": "1 Cr at 1.61 Å and 3 Rb at 2.85 to 3.31 Å", "O3": "2 Cr at 1.77 Å (124° apart) and 1 Rb at 3.42 Å", "O6": "1 Cr at 1.61 Å and 3 Rb (1 at 2.87, 1 at 2.89 and 1 at 2.90 Å)", "O8": "2 Cr at 1.77 and 1.78 Å (135° apart) and 2 Rb at 2.95 and 3.53 Å", "O9 and O10": "1 Cr at 1.61 Å and 3 Rb (2 at 2.87 to 3.11 and 1 at 3.50 to 3.53 Å)"}, "shortest_distances_of_other_pairs_Å": {"Cr–Cr": 3.13, "Rb–Cr": 3.59}, "lowest_mixture_of_other_formulas": [{"formula": "Rb2Cr3O10", "space_group": "Pbca", "share_of_atoms": 0.682, "formation_energy_eV_per_atom": -1.935, "structure_is_from": "the Materials Project"}, {"formula": "Rb2CrO4", "space_group": "Pnma", "share_of_atoms": 0.318, "formation_energy_eV_per_atom": -2.148, "structure_is_from": "the Materials Project"}], "energy_above_that_mixture_meV_per_atom": -28}, "measured": ["Measured on Rb2Cr2O7 (triclinic, P-1): density 3.25 g/cm³ (single crystal, X-ray density, X-ray diffraction).", "Measured on Rb2Cr2O7 (triclinic, P-1): density 3.125 g/cm³.", "Measured on Rb2Cr2O7 (C2/c): volume 17.69 Å³/atom (diffraction)."], "notes_on_the_results": {"notes": ["Through its 4 O, each Cr shares a corner with 1 Cr (Cr–O–Cr 124 to 135°). That count leaves out Rb.", "Started from a learned potential's guess instead, DFT ends with 44 of the 44 atoms over 0.15 Å from the places that are given, by up to 0.81 Å for Rb, in a cell that is strained by up to 8%. That is 39 meV lower for all 44 atoms together, though on another k-mesh.", "Another structure of this formula, a measured one (COD 1527737) in space group C2/c, lies 2 meV per atom below the crystal, which counts as a tie, and has nearly the same volume.", "No moments survive from a start with parallel spins.", "The band gap is indirect, from the zone-boundary point k = (0, 0.5, 0.5) to the zone-boundary point k = (0.5, 0, 0.5). The least direct gap lies at the zone-boundary point k = (0.5, 0, 0.5). Here k is in the reciprocal axes of the conventional cell."]}, "run_times": {"relaxation_and_ground_state": ["The learned potential PET-OMat, first guess at the structure, which DFT may not use (44 atoms): 33 s on 4 vCPUs (AMD EPYC).", "r²SCAN single point, 4 runs (44 atoms): from 37 s (12 k-points, spin-polarised) to 73 s (60 k-points) on 16 vCPUs (Intel Xeon), summing to 3.2 min.", "r²SCAN relaxation, 3 runs (44 atoms): from 12 s (8 k-points, 6 steps) to 33 s (12 k-points, 7 steps) on 16 vCPUs, summing to 60 s.", "r²SCAN single point with band energies, 2 runs (44 atoms, 18 k-points, bands at 60 k-points): 26 to 75 s each on 16 vCPUs.", "Together these used 96 vCPU-minutes."]}}